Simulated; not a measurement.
{"material": "amorphous SiO₂/largely crystalline HfO₂ with an oxide layer of 75% Tl and 25% Sc", "family": "dipole layers between amorphous silica and largely crystalline hafnia", "design": {"dopant": "Sc", "codopant": "Tl", "share": 75}, "added_cations_1e14_per_cm2": {"Sc": 1.81, "Tl": 5.44}, "method": "Learned potentials made this structure. NEP89 quenched the two films, and PET-MAD relaxed them, and then, with every mass set to 25 u, melted the middle of the stack at 5000 K, held it at 3200 K for 4.5 ps, cooled it to 1400 K in 9 ps and then to 100 K, and relaxed it. r²SCAN at 500 eV (PAW, Γ point, dipole correction) then relaxed it for up to 12 steps, towards 0.12 eV/Å. Atoms tagged 0 stayed where the potentials put them, and those tagged 2 moved as one body. The undoped stacks' and crystalline oxides' values were calculated beforehand in the DFT code, with the same PAW files. A threshold shift is the vacuum step of a blank, which is the same stack with a layer of HfO₂, less this stack's.", "check_against_measurements": "This method missed its check: for six elements, differences between mean shifts were 0.32 V off, where 0.25 was allowed and predicting no change gives 0.44. That supports a large change's direction, and not its size. The other quantities are unchecked. Measured with Sc alone, in other stacks: −0.05 V for a whole film of its oxide, with fixed charge taken out (Adachi et al., ECS Transactions 11(4), 157, 2007). No measured shift was compared for Tl.", "limits": "There is no silicon channel, gate metal or fixed charge, and the layer was put at the interface by hand. The potentials have no explicit long-range electrostatics. PET-MAD's energies favour large dipoles more than r²SCAN's do, so it probably exaggerates differences between layers. The slab's free faces can set its gap. The melt's height is fixed by an assumed volume for each oxide, which the added thickness mostly repeats.", "note": "This is one small glass. Its step scatters from glass to glass by 0.6 to 1.2 V, depending on the layer, so only the mean of many is a prediction. A state's shares are as the DFT code divides it among the atoms, and another division would give other shares.", "zero_of_the_shifts": "The blank only adds HfO₂ to HfO₂, which should shift nothing, yet its vacuum step lies 0.26 ± 0.05 V from that of the stack with no layer, for an unknown cause. So the zero of these shifts is unsure by about that much, and those from the blank were mostly more negative than the measured ones.", "threshold_shift_of_all_cells_V": {"mean": -1.043, "standard_error": 0.072, "cells": 125, "mean_from_the_stack_with_no_layer": -0.776}, "r2SCAN": {"vacuum_step_hafnia_less_silica_eV": -0.371, "slab_gap_eV": 3.674, "highest_filled_state_shares": {"O": 0.58, "Si": 0.01, "Hf": 0.04, "Tl": 0.37, "Sc": 0.01}, "lowest_empty_state_shares": {"O": 0.36, "Si": 0.02, "Hf": 0.07, "Tl": 0.52, "Sc": 0.03}, "threshold_shift_V": -0.895, "largest_force_left_eV_per_angstrom": 0.072, "dopants": {"Sc": {"effective_coordination_number": 4.48, "oxygen_bond_angstrom": 2.061, "share_of_its_oxygens_on_Si": 0.6, "share_of_its_oxygens_on_Hf": 0.6}, "Tl": {"effective_coordination_number": 3.54, "oxygen_bond_angstrom": 2.642, "share_of_its_oxygens_on_Si": 0.73, "share_of_its_oxygens_on_Hf": 0.59}}, "Si_O_Si_bridges": 40, "oxygens_on_one_Si": 16, "O_O_bonds": 0}, "structure_from_the_learned_potentials": {"cell_angstrom": [10.5, 10.5, 29.0], "elements": "O O Si O O O O O O Si Si O Si Si Si O O O Si O O O Si O O O Si Si O O Si O O O Si O Si O O Si O O O O O Si O Si O Si Si O O Si Si Si O O O O O Si O O O O Si Si O O O O Hf O O Hf Hf O O Hf O O O Hf O O O O O O O O O Hf O O O Hf Hf O O Hf O Hf O O Hf O Hf O Hf O O O Hf O Hf Hf O O O O O Hf Hf O Hf Hf Hf Hf O O O O O O Hf O O O O Hf O O O Tl Tl O Tl Tl O O Tl O O Sc Sc Tl", "tags": "01111011100000101111101111100001011011100010001001100011011011101101010121122121111122211211222211222111122221212111122222112112111111221122222211111111111111", "positions_angstrom": [[4.499, 5.243, 8.041], [2.005, 2.663, 9.681], [4.983, 4.116, 11.906], [0.875, 4.9, 11.463], [6.809, 7.562, 17.663], [5.368, 9.921, 7.87], [1.644, 1.814, 12.197], [9.779, 2.918, 12.311], [9.347, 8.406, 12.98], [0.792, 3.009, 8.691], [7.914, 2.068, 6.417], [8.447, 5.785, 8.55], [2.76, 0.124, 5.676], [0.438, 2.083, 5.906], [9.127, 6.323, 9.885], [2.792, 8.955, 5.263], [2.153, 7.499, 11.045], [8.613, 7.767, 10.393], [0.676, 5.113, 16.502], [5.285, 5.044, 13.142], [10.448, 0.873, 13.921], [0.823, 3.657, 5.522], [3.671, 8.138, 10.74], [3.86, 1.421, 10.751], [7.25, 9.503, 11.85], [6.198, 0.996, 9.885], [2.675, 2.433, 11.137], [3.788, 9.513, 8.064], [1.086, 4.467, 7.972], [6.609, 2.054, 5.412], [2.963, 7.455, 6.094], [3.414, 3.653, 11.911], [4.731, 3.863, 5.786], [8.886, 5.161, 11.017], [4.301, 5.647, 9.544], [4.02, 1.155, 5.258], [1.504, 6.099, 10.515], [10.035, 0.426, 11.28], [4.373, 8.195, 12.178], [8.201, 5.135, 7.093], [9.337, 1.757, 5.664], [6.716, 5.608, 6.524], [5.349, 0.46, 12.558], [8.079, 3.522, 7.121], [2.84, 0.066, 7.296], [6.01, 0.874, 8.286], [4.627, 7.182, 9.837], [5.057, 2.26, 5.944], [9.622, 5.495, 6.323], [10.02, 4.004, 11.142], [5.385, 1.38, 11.236], [3.342, 8.028, 7.571], [1.396, 0.926, 5.216], [5.08, 5.308, 6.511], [0.061, 1.402, 12.386], [6.787, 6.174, 16.719], [7.493, 1.018, 7.607], [10.031, 3.233, 9.687], [5.935, 2.783, 11.86], [1.676, 6.366, 6.111], [5.271, 4.759, 10.449], [6.536, 10.076, 13.213], [0.222, 6.533, 9.609], [4.261, 6.503, 5.713], [3.472, 9.418, 9.7], [7.265, 2.802, 18.015], [0.707, 5.04, 6.46], [8.134, 8.157, 11.92], [0.707, 1.94, 7.488], [2.737, 5.374, 9.802], [5.08, 1.998, 7.557], [5.936, 8.963, 14.192], [9.04, 4.754, 22.245], [4.022, 10.341, 18.021], [4.007, 7.587, 17.841], [3.789, 2.167, 23.35], [7.289, 2.168, 23.352], [0.358, 2.652, 18.164], [5.538, 6.116, 23.725], [0.301, 6.5, 19.766], [2.032, 10.335, 20.136], [5.491, 5.178, 16.786], [7.166, 10.269, 18.122], [8.936, 9.278, 18.06], [0.285, 8.89, 21.969], [9.041, 3.312, 23.774], [3.788, 8.89, 21.966], [0.399, 5.26, 18.177], [7.794, 5.4, 17.801], [3.792, 6.168, 21.767], [9.124, 7.589, 19.253], [4.033, 7.011, 14.899], [7.283, 8.888, 21.967], [9.033, 10.002, 22.252], [7.286, 6.17, 21.767], [9.034, 0.868, 23.724], [1.94, 5.076, 20.199], [9.098, 3.759, 18.308], [5.536, 10.006, 22.255], [7.293, 3.64, 21.958], [2.038, 3.309, 23.768], [0.316, 1.095, 19.664], [5.529, 2.232, 19.853], [5.422, 3.709, 18.404], [8.993, 5.054, 20.048], [0.289, 6.17, 21.765], [5.541, 4.756, 22.243], [5.537, 0.871, 23.731], [0.285, 7.413, 23.355], [5.507, 10.216, 20.14], [3.787, 7.414, 23.355], [3.754, 2.578, 18.096], [9.032, 8.558, 23.779], [3.66, 5.092, 18.425], [5.644, 6.98, 13.697], [5.836, 4.974, 19.948], [7.301, 6.431, 19.621], [0.287, 2.166, 23.349], [2.036, 6.114, 23.721], [3.791, 3.638, 21.957], [2.037, 0.867, 23.722], [0.284, 0.919, 21.765], [7.073, 6.465, 15.182], [7.294, 1.206, 19.648], [7.283, 7.414, 23.356], [0.021, 10.442, 18.062], [2.093, 3.709, 18.625], [2.036, 10.001, 22.25], [5.441, 9.035, 18.442], [3.654, 6.636, 19.669], [5.55, 7.567, 19.924], [9.015, 2.304, 19.788], [2.072, 2.284, 20.001], [1.892, 7.589, 19.524], [3.794, 0.919, 21.768], [2.036, 8.557, 23.778], [3.734, 1.03, 19.629], [7.623, 0.441, 14.041], [7.284, 0.92, 21.768], [0.289, 3.639, 21.955], [5.534, 8.561, 23.784], [2.04, 4.753, 22.243], [9.037, 6.116, 23.723], [5.539, 3.314, 23.77], [9.223, 8.998, 16.153], [1.662, 1.737, 15.628], [10.399, 9.824, 9.333], [2.058, 4.205, 16.501], [7.626, 2.969, 14.284], [9.384, 6.043, 13.982], [9.814, 4.294, 16.202], [1.27, 6.503, 15.988], [3.165, 9.262, 13.966], [8.969, 10.278, 20.113], [7.241, 6.94, 12.447], [3.424, 6.094, 16.445], [9.258, 9.826, 14.391], [1.95, 9.093, 17.139]]}, "structure_after_r2SCAN": {"cell_angstrom": [10.5, 10.5, 29.0], "elements": "O O Si O O O O O O Si Si O Si Si Si O O O Si O O O Si O O O Si Si O O Si O O O Si O Si O O Si O O O O O Si O Si O Si Si O O Si Si Si O O O O O Si O O O O Si Si O O O O Hf O O Hf Hf O O Hf O O O Hf O O O O O O O O O Hf O O O Hf Hf O O Hf O Hf O O Hf O Hf O Hf O O O Hf O Hf Hf O O O O O Hf Hf O Hf Hf Hf Hf O O O O O O Hf O O O O Hf O O O Tl Tl O Tl Tl O O Tl O O Sc Sc Tl", "tags": "01111011100000101111101111100001011011100010001001100011011011101101010121122121111122211211222211222111122221212111122222112112111111221122222211111111111111", "positions_angstrom": [[4.499, 5.243, 8.041], [2.011, 2.657, 9.67], [4.948, 4.166, 11.916], [0.865, 4.919, 11.448], [6.469, 7.795, 17.644], [5.368, 9.921, 7.87], [1.615, 1.837, 12.191], [9.77, 2.966, 12.348], [9.255, 8.395, 13.042], [0.792, 3.009, 8.691], [7.914, 2.068, 6.417], [8.447, 5.785, 8.55], [2.76, 0.124, 5.676], [0.438, 2.083, 5.906], [9.102, 6.331, 9.894], [2.792, 8.955, 5.263], [2.123, 7.524, 11.025], [8.585, 7.76, 10.436], [0.37, 5.337, 16.524], [5.196, 5.088, 13.17], [10.462, 1.018, 14.075], [0.823, 3.657, 5.522], [3.636, 8.176, 10.734], [3.851, 1.436, 10.773], [7.204, 9.505, 11.846], [6.188, 1.031, 9.883], [2.66, 2.445, 11.138], [3.788, 9.513, 8.064], [1.086, 4.467, 7.972], [6.609, 2.054, 5.412], [2.963, 7.455, 6.094], [3.384, 3.682, 11.894], [4.731, 3.863, 5.786], [8.866, 5.156, 11.009], [4.28, 5.687, 9.533], [4.02, 1.155, 5.258], [1.482, 6.122, 10.5], [9.959, 0.39, 11.529], [4.314, 8.238, 12.178], [8.201, 5.135, 7.093], [9.337, 1.757, 5.664], [6.716, 5.608, 6.524], [5.358, 0.522, 12.565], [8.079, 3.522, 7.121], [2.84, 0.066, 7.296], [6.01, 0.874, 8.286], [4.592, 7.226, 9.826], [5.057, 2.26, 5.944], [9.622, 5.495, 6.323], [10.013, 4.016, 11.15], [5.383, 1.428, 11.238], [3.342, 8.028, 7.571], [1.396, 0.926, 5.216], [5.08, 5.308, 6.511], [0.042, 1.466, 12.514], [6.497, 6.387, 16.747], [7.493, 1.018, 7.607], [10.042, 3.213, 9.71], [5.91, 2.844, 11.852], [1.676, 6.366, 6.111], [5.242, 4.828, 10.472], [6.526, 10.11, 13.21], [0.193, 6.552, 9.606], [4.261, 6.503, 5.713], [3.444, 9.451, 9.69], [6.942, 3.043, 18.044], [0.707, 5.04, 6.46], [8.068, 8.149, 11.957], [0.707, 1.94, 7.488], [2.715, 5.41, 9.776], [5.08, 1.998, 7.557], [5.862, 9.034, 14.188], [8.712, 5.041, 22.261], [3.712, 10.604, 18.014], [3.687, 7.835, 17.821], [3.46, 2.455, 23.366], [6.96, 2.456, 23.368], [0.041, 2.912, 18.223], [5.21, 6.404, 23.741], [-0.026, 6.768, 19.781], [1.716, 10.604, 20.148], [5.187, 5.408, 16.809], [6.858, 10.514, 18.115], [8.634, 9.531, 18.069], [-0.044, 9.178, 21.985], [8.713, 3.599, 23.79], [3.46, 9.177, 21.982], [0.093, 5.524, 18.186], [7.475, 5.642, 17.862], [3.464, 6.456, 21.783], [8.788, 7.856, 19.276], [3.876, 7.138, 14.878], [6.955, 9.176, 21.983], [8.705, 10.29, 22.268], [6.958, 6.457, 21.783], [8.706, 1.156, 23.741], [1.612, 5.364, 20.215], [8.779, 4.012, 18.356], [5.208, 10.294, 22.271], [6.965, 3.927, 21.975], [1.709, 3.597, 23.784], [-0.003, 1.359, 19.682], [5.205, 2.504, 19.887], [5.105, 3.96, 18.447], [8.688, 5.326, 20.077], [-0.039, 6.458, 21.781], [5.213, 5.044, 22.26], [5.209, 1.159, 23.747], [-0.043, 7.7, 23.371], [5.186, 10.485, 20.14], [3.459, 7.702, 23.371], [3.434, 2.834, 18.116], [8.704, 8.845, 23.795], [3.341, 5.35, 18.448], [5.508, 7.044, 13.7], [5.508, 5.249, 19.969], [6.971, 6.706, 19.65], [-0.041, 2.454, 23.365], [1.708, 6.402, 23.737], [3.463, 3.926, 21.973], [1.709, 1.155, 23.738], [-0.044, 1.207, 21.782], [6.884, 6.576, 15.214], [6.971, 1.462, 19.658], [6.955, 7.701, 23.372], [-0.277, 10.68, 18.093], [1.768, 3.968, 18.67], [1.708, 10.289, 22.266], [5.129, 9.3, 18.436], [3.321, 6.909, 19.67], [5.22, 7.846, 19.928], [8.683, 2.571, 19.828], [1.766, 2.557, 20.042], [1.556, 7.856, 19.48], [3.466, 1.207, 21.784], [1.708, 8.844, 23.794], [3.413, 1.286, 19.642], [7.638, 0.461, 14.014], [6.956, 1.207, 21.784], [-0.039, 3.927, 21.971], [5.206, 8.848, 23.8], [1.712, 5.041, 22.26], [8.709, 6.404, 23.739], [5.211, 3.601, 23.786], [9.011, 9.161, 16.194], [1.894, 1.999, 15.605], [10.424, 9.87, 9.552], [1.744, 4.416, 16.536], [7.551, 2.967, 14.386], [9.187, 6.004, 13.96], [9.492, 4.532, 16.247], [0.98, 6.709, 15.968], [3.19, 9.433, 13.998], [8.636, 10.551, 20.121], [7.127, 6.956, 12.454], [3.15, 6.326, 16.452], [9.285, 9.888, 14.41], [1.619, 9.339, 17.102]]}, "run_times": ["melt and quench of 2 cells with the learned potential PET-MAD, 64 runs (158 atoms): 2,250 to 5,019 s each on 4 vCPUs (AMD EPYC, Intel Xeon).", "r²SCAN relaxation, 125 runs (158 atoms): 89 to 966 s each on 16 vCPUs (AMD EPYC, Intel Xeon).", "HSE06 single point, 4 runs (158 atoms): 521 to 695 s each on 16 vCPUs (AMD EPYC, Intel Xeon)."]}